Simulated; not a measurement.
{"formula": "(H3O)2SO4·6H2O", "space_group": "Cc", "property": "spin–orbit splittings at the band edges", "method": {"name": "r²SCAN with spin–orbit coupling", "program": "dft", "known_error": "In our tests on 11 semiconductors with no atom heavier than tellurium, r²SCAN's split-off energies were typically 5% under the measured ones (in Carrier and Wei, arXiv:cond-mat/0403409), while its gaps are usually too narrow, and its spin splittings have had only one test against measurement (Sakano et al., arXiv:1205.3005)."}, "notes": ["The bands, and so the gap, were made self-consistent with spin–orbit coupling, with no atom moved.", "Coordinates of k are in the reciprocal axes of the conventional cell.", "The remaining notes are on the crystal's structure and ground state.", "In a crystal of molecules, the gap in r²SCAN+rVV10 was typically 35 to 45% narrower than by G₀W₀ in our tests."], "values": {"r²SCAN_gap_without_the_coupling_eV": 5.95, "r²SCAN_gap_with_the_coupling_eV": 5.95, "valence_top_at": "near k = (0.47, 0.5, −0.5)", "conduction_bottom_at": "Γ", "valence_spin_splitting_meV": 1, "valence_spin_splitting_coefficient_α_eV_Å": "under 0.05", "conduction_spin_splitting_meV": 0, "conduction_spin_splitting_coefficient_α_eV_Å": "under 0.05"}, "structure": {"cell": {"a": 10.336, "b": 10.328, "c": 11.463, "beta": 116.11}, "sites": [["H", "4a", 0, 0.009, 0], ["H", "4a", 0.0035, 0.2943, 0.2564], ["H", "4a", 0.0156, 0.3823, 0.8191], ["H", "4a", 0.0453, 0.4887, 0.5969], ["H", "4a", 0.0691, 0.3575, 0.537], ["H", "4a", 0.0769, 0.0151, 0.1976], ["H", "4a", 0.1564, 0.1571, 0.5667], ["H", "4a", 0.1604, 0.0612, 0.0574], ["H", "4a", 0.1735, 0.2599, 0.8886], ["H", "4a", 0.2063, 0.3903, 0.8382], ["H", "4a", 0.223, 0.2441, 0.4945], ["H", "4a", 0.2919, 0.2366, 0.0958], ["H", "4a", 0.348, 0.263, 0.7031], ["H", "4a", 0.3467, 0.1343, 0.0263], ["H", "4a", 0.3634, 0.1386, 0.3385], ["H", "4a", 0.456, 0.0081, 0.3986], ["H", "4a", 0.473, 0.4516, 0.2538], ["H", "4a", 0.5032, 0.3863, 0.7747], ["S", "4a", 0.2637, 0.3704, 0.2967], ["O", "4a", 0.0508, 0.0182, 0.2736], ["O", "4a", 0.0967, 0.0017, 0.5727], ["O", "4a", 0.1088, 0.394, 0.2139], ["O", "4a", 0.1313, 0.3235, 0.8167], ["O", "4a", 0.1955, 0.2441, 0.5663], ["O", "4a", 0.2587, 0.1721, 0.0256], ["O", "4a", 0.2797, 0.2497, 0.3725], ["O", "4a", 0.3259, 0.4819, 0.3848], ["O", "4a", 0.3419, 0.3536, 0.2155], ["O", "4a", 0.4217, 0.0699, 0.321], ["O", "4a", 0.446, 0.2703, 0.7763], ["O", "4a", 0.4993, 0.071, 0.0229]], "relaxed_in": "r²SCAN+rVV10", "starting_structure": "a calculated one from the Materials Project"}, "ground_state": {"method": "r²SCAN+rVV10", "program": "dft", "energy_above_hull_meV_per_atom": 1, "magnetic_order": "none"}, "notes_on_the_results": {"notes": ["Without the coupling, neither edge is a threefold level that lies clear of the other bands, so no split-off energy is given.", "Spins at the valence edge: the band's two branches lie within 1 meV of each other. Near the zone-boundary point k = (0.5, 0.5, −0.5) they have no splitting that is linear in k, or one with a coefficient under 0.05 eV Å. The fit gives about 0.021, which is too small to be resolved here.", "Spins at the conduction edge: the band's two branches lie within 1 meV of each other. Near Γ they have no splitting that is linear in k, or one with a coefficient under 0.05 eV Å."]}, "run_times": {"this_property": ["r²SCAN single point, 2 runs (62 atoms): 13 s (24 k-points) and 25 s (72 k-points) on 16 vCPUs (AMD EPYC).", "r²SCAN single point with band energies, 2 runs (62 atoms, 24 k-points): 19 s (bands at 27 k-points) and 29 s (bands at 52 k-points) on 16 vCPUs (AMD EPYC).", "r²SCAN+SOC single point with band energies (62 atoms, 24 k-points, with a search for the band edges over many further k-points): 2.1 min on 16 vCPUs (AMD EPYC).", "Together these used 57 vCPU-minutes."]}}